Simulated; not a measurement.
{"formula": "AlVO4", "space_group": "P-1", "property": "effective masses", "method": {"name": "r²SCAN without spin–orbit coupling or phonons, as the bare bands' conductivity masses, averaged over each edge's carriers at 300 K", "program": "The DFT code and BoltzTraP2 26.3.1"}, "notes": ["A carrier's mass is the harmonic mean over directions.", "The distance to the next band is the least at one k-point, among the states within 0.1 eV of the edge.", "A density-of-states mass gives the effective density of states at 300 K, and can lie under the conductivity mass where a band isn't parabolic.", "Values are capped at 50 mₑ. A heavier mass is only rough, and the interpolation's noise can make it far too light.", "Coordinates of k are in the reciprocal axes of the conventional cell.", "The remaining notes are on the crystal's structure and ground state.", "In our tests on thirteen oxides of pentavalent V, the gap in r²SCAN was from 13% narrower than the measured one to 30% wider, and more often wider."], "caution": "Some of these results are doubtful; see the notes after them.", "structure": {"cell": {"a": 6.523, "b": 7.744, "c": 9.119, "alpha": 96.2, "beta": 107.21, "gamma": 101.43}, "sites": [["Al", "2i", 0.0372, 0.1926, 0.4924], ["Al", "2i", 0.251, 0.8004, 0.0918], ["Al", "2i", 0.4609, 0.383, 0.7102], ["V", "2i", 0.0029, 0.4963, 0.7553], ["V", "2i", 0.196, 0.1003, 0.8439], ["V", "2i", 0.4832, 0.1997, 0.3751], ["O", "2i", 0.0425, 0.2006, 0.9255], ["O", "2i", 0.0493, 0.0233, 0.6427], ["O", "2i", 0.0493, 0.349, 0.3521], ["O", "2i", 0.1553, 0.3685, 0.6741], ["O", "2i", 0.1594, 0.5977, 0.9319], ["O", "2i", 0.2486, 0.6354, 0.2365], ["O", "2i", 0.2528, 0.7971, 0.5326], ["O", "2i", 0.2578, 0.9351, 0.9343], ["O", "2i", 0.3546, 0.2267, 0.5239], ["O", "2i", 0.3583, 0.0093, 0.2461], ["O", "2i", 0.4563, 0.2428, 0.8612], ["O", "2i", 0.4778, 0.3818, 0.2851]], "relaxed_in": "r²SCAN", "starting_structure": "a calculated one from the Materials Project"}, "values": {"electron_mass_mₑ": 36, "electron_masses_by_direction_mₑ": {"at 33° from the normal to the bc plane": 20, "at 44° from the normal to the ac plane": "over 50", "at 37° from the normal to the ab plane": "over 50"}, "electron_density_of_states_mass_mₑ": 21, "effective_density_of_conduction_states_at_300_K_per_cm3": 2.4e+21, "conduction_bottom_at": "near k = (0.09, 0.52, −0.41)", "distance_to_the_next_conduction_band_eV": 0.0, "hole_mass_mₑ": 6.2, "hole_masses_by_direction_mₑ": {"at 9° from b": 3.6, "at 21° from the normal to the ab plane": 7.2, "at 29° from a": 14}, "hole_density_of_states_mass_mₑ": 7.0, "effective_density_of_valence_states_at_300_K_per_cm3": 4.6e+20, "valence_top_at": "zone-boundary point k = (0.5, −0.5, 0)", "distance_to_the_next_valence_band_eV": 0.01}, "ground_state": {"method": "r²SCAN", "program": "dft", "energy_above_hull_meV_per_atom": 0, "magnetic_order": "none"}, "notes_on_the_results": {"notes": ["Electrons, whose edge lies at a point near k = (0.09, 0.52, −0.41): 20.5 mₑ at 33° from the normal to the bc plane, 52 at 44° from the normal to the ac plane and 64 at 37° from the normal to the ab plane, with a harmonic mean of 35.9. Their density-of-states mass, with all bands and valleys, is 21.2 mₑ. At the edge's own wavevector, the next band lies 0.04 eV higher. Among the states within 0.1 eV of the edge, that vertical distance falls to zero.", "A check of the slopes at some points suggests that the interpolation makes the electrons about 9% too heavy."], "on_the_method": {"known_error": "We have no test on bands as narrow as its electrons' and holes', whose masses depend strongly on the functional, and whose real carriers often hop as small polarons."}}, "run_times": {"this_property": ["r²SCAN single point with band energies, 5 runs (36 atoms, 24 k-points): from 8 s (bands at 2 k-points) to 2.0 min (bands at 320 k-points) on 16 vCPUs, summing to 5.3 min.", "BoltzTraP2, band interpolation and Boltzmann transport (36 atoms, 17 bands, 341 irreducible k-points): 6 s on 4 vCPUs (AMD EPYC).", "Together these used 85 vCPU-minutes."]}}